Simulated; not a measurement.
{"formula": "Sc6GaAs2", "space_group": "P-62m", "property": "optical response and colour of a metal", "method": {"name": "r²SCAN", "program": "dft", "known_error": "In our tests on 21 metals, its reflectance near 633 nm missed the measured one by 4 percentage points in the median, but by 19 to 28 in copper, TiN and AuAl₂, and in an earlier test by 38 in VN."}, "notes": ["The spectrum is that of independent particles, without local fields or spin–orbit coupling. The free electrons' damping isn't calculated, but taken as 0.1 eV. The transitions between bands are smeared by 0.1 eV, and their lifetimes, which would smooth peaks and dips, are left out.", "A reflectance is a flat surface's at normal incidence, and the colour is that of its mirror reflection in daylight. They and ε are means over polarisations. The film is free-standing and has that mean ε, and the sunlight is AM1.5G. The sphere is far smaller than the wavelength, and a value for a range is a mean over photon energy. The dip is the lowest clear local minimum from 390 to 750 nm, and its place is only rough.", "These are the figures of the magnetic order that is given, and can change much with that order. The plasma energy and colour can be far off if the moments are false.", "The lowest plasmon is taken as the first energy at which ε₁ rises through zero with an ε₂ under 2, or under 5 if that zero is sharp. The strongest peak of energy loss can lie far higher. Over 8 eV ε₁ often grazes zero, so the plasmon can be many eV wide, and another zero could have counted. Its energy hasn't been tested against measurement.", "The remaining notes are on the crystal's structure and ground state.", "r²SCAN can give a metal moments that are too large, or that the real one lacks, and can choose the wrong order."], "values": {"unscreened_plasma_energy_of_free_electrons_eV": 1.75, "least_unscreened_plasma_energy_over_polarisations_eV": 1.43, "polarisation_of_plasmon_and_onset": "along c", "lowest_plasmon_eV": 15.55, "interband_onset_eV": null, "reflectance_percent": {"450 nm": 36, "550 nm": 48, "633 nm": 50, "650 nm": 48}, "permittivity_at_633_nm": {"ε1": 6.9, "ε2": 20}, "dip_in_reflectance": {"wavelength_nm": 420, "reflectance_percent": 34}, "interband_ε2": {"0.5 eV": 32, "0.75 eV": 25, "1 eV": 15, "1.25 eV": 15, "1.5 eV": 17, "2 eV": 20, "3 eV": 9.2, "5 eV": 8.2}, "colour_CIELAB": {"L*": 74, "a*": 2, "b*": 12, "C*": 12}, "sunlight_absorbed_by_an_opaque_piece_percent": 55, "daylight_through_a_10_nm_film_percent": 31, "width_of_hyperbolic_range_eV": 0.0, "absorption_of_a_small_sphere_in_water_um2_per_um3": {"400 to 700 nm": 17, "700 to 1350 nm": 5.0}, "mean_interband_ε2_from_800_to_2500_nm": 19}, "structure": {"cell": {"a": 7.283, "c": 4.045}, "sites": [["Sc", "3f", 0.4126, 0, 0], ["Sc", "3g", 0.7493, 0, 0.5], ["Ga", "1a", 0, 0, 0], ["As", "2d", "1/3", "2/3", 0.5]], "relaxed_in": "r²SCAN", "starting_structure": "a calculated one from the Alexandria database"}, "ground_state": {"method": "r²SCAN", "program": "dft", "energy_above_hull_meV_per_atom": 21, "magnetic_order": "ferromagnetic"}, "notes_on_the_results": {"notes": ["The free electrons' plasma energy is 1.75 eV (1.4 across c and 2.3 along c). The plasmon is given for light polarised along c, where the crystal conducts best. That polarisation's ε₁ first rises through zero at 0.33 eV, but with an ε₂ of 28 that is too damped to count as a plasmon. The lowest zero that is sharp, or has little loss, is the plasmon at 15.55 eV.", "Up to 8 eV, the mean ε₂ of the transitions between bands has local peaks of 31 at 0.6 eV, 20 at 2.0 eV and 11 at 4.2 eV. For light polarised along c, the ε₂ of the transitions between bands is already over 1 at 0.3 eV, the lowest energy that is looked at, so no onset is given. A clear window, in which it stays under 1 just above the plasmon, is looked for only where the plasmon lies under 5 eV.", "The absorption of a small sphere of it in water has no strong, clear peak between 0.5 and 5 eV, but rises to 56 μm² per μm³ by 5 eV. The sphere's plasmon needs ε₁ near −3.5 and a small ε₂.", "From 5.50 eV to 5.81 eV, ε₁ is negative for one polarisation and positive for another, and that is the widest of several such stretches. But to count as hyperbolic it has to be larger in size than ε₂ in both, and no such range is 0.05 eV wide. Within that stretch it comes nearest at 5.60 eV, where ε is 0.39 + 6.8i across c and −0.88 + 7.7i along c."]}, "run_times": {"this_property": ["r²SCAN single point with independent-particle optics (9 atoms, 576 k-points, 143 bands, k·p interpolation between the k-points, spin-polarised): 3.4 min on 4 vCPUs (AMD EPYC)."]}}